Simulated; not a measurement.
{"formula": "Mg3PN", "space_group": "P4/mbm", "property": "orbital make-up of the electronic states", "method": {"name": "r²SCAN, with Löwdin's projections of the states", "program": "our DFT code", "known_error": "In our tests on 61 crystals, our DFT code and VASP agreed within 0.05 eV on a centre and 1 point on a share nine times in ten, but another choice of orbitals often changes a share by 10 to 60% of itself, and typically moves a centre by 0.1 eV, or by 0.3 for an early metal's d and 0.7 for a metal's p."}, "notes": ["Our DFT code projects the states on free atoms' orbitals, made orthogonal by Löwdin's method, and our own script averages over energy, so counts and shares are approximate.", "A shell's centre is the mean energy of the middle 80% of its filled states, over all its element's atoms, and its marks are the means around their 10% and 90% points. Its count includes its share of the bonds, so a formally empty shell has one too.", "What a shell has below the lowest energy that is counted, as in the 2s bands of N, O and F, is left out, so its count can be short.", "Energies are from the valence-band top, and states are counted down to −12 eV. A shell may have gaps between its marks, so its centre is a mean and needn't be a level. Weight in a distant band can pull a mark far out, and the centre too.", "The shares of the highest filled and the lowest empty state are means over any states that are degenerate with them. Those within 0.3 eV can differ, since a flatter band nearby can outweigh that state.", "The remaining notes are on the crystal's structure and ground state.", "The gap in r²SCAN is typically 20 to 30% too narrow, by our tests."], "caution": "Some of these results are doubtful; see the notes after them.", "values": {"filled_shells": {"P 3p": {"electrons_per_atom": 5.0, "centre_eV": -2.11, "lower_mark_eV": -4.6, "upper_mark_eV": -0.7}, "N 2p": {"electrons_per_atom": 5.1, "centre_eV": -2.86, "lower_mark_eV": -4.6, "upper_mark_eV": -1.0}}, "shares_within_0.3_eV_of_the_valence_band_top_percent": {"P 3p": 66, "N 2p": 30, "the rest": 4}, "shares_within_0.3_eV_of_the_conduction_band_bottom_percent": {"P 3p": 1, "the rest": 98}, "shares_of_the_highest_filled_state_percent": {"P 3p": 68, "N 2p": 30, "the rest": 2}, "shares_of_the_lowest_empty_state_percent": {"the rest": 100}}, "structure": {"cell": {"a": 5.858, "c": 4.184}, "sites": [["Mg", "2a", 0, 0, 0], ["Mg", "4h", 0.2059, 0.7059, 0.5], ["P", "2d", 0, 0.5, 0], ["N", "2b", 0, 0, 0.5]], "relaxed_in": "r²SCAN", "starting_structure": "a calculated one from the Open Quantum Materials Database"}, "ground_state": {"method": "r²SCAN", "program": "our DFT code", "energy_above_hull_meV_per_atom": 0, "magnetic_order": "none"}, "notes_on_the_results": {"notes": ["The rest of the states lies in shells that aren't named, such as most elements' outer s, or in no orbital, as between the atoms. At the conduction-band bottom it is so large that the named shells are a poor description. Most metals' empty p shells aren't projected on, so their neighbours' counts and shares take in part of that weight."]}, "run_times": {"this_property": ["Our DFT code, r²SCAN single point with density of states (10 atoms, 150 k-points, 1,300-point k-mesh for the density of states): 5 s on 16 vCPUs (AMD EPYC)."]}}